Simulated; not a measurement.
{"formula": "Y2MnPd3Si4", "space_group": "P-4m2", "property": "Bader charges", "method": {"name": "r²SCAN, with Bader's analysis of the density", "program": "our DFT code", "known_error": "In our tests on over 100 crystals, our DFT code's and VASP's mean charges of an element differed by 0.01 e in the median, and by about 0.3 e at most, in perchlorates, where our DFT code's match a calculation with all the electrons."}, "notes": ["Sites are numbered by element in the order of the structure's list, and are given only where an element's atoms differ by 0.05 e or more.", "A Bader charge is not an oxidation state: in a salt it's usually smaller, and in an alloy it also counts how the atoms share the space.", "Our own script averages the atoms' charges, and gives any maximum of the density on a bond between two like atoms of a non-metal or metalloid to those atoms.", "Electrons between the atoms, as in an electride, count as an atom's unless the density has a maximum there.", "The remaining notes are on the crystal's structure and ground state.", "r²SCAN can give a metal moments that are too large, or that the real one lacks, and can choose the wrong order."], "values": {"mean_charges_e": {"Y": 1.74, "Mn": 0.52, "Pd": -0.88, "Si": -0.34}, "charges_of_unlike_sites_e": {"Pd1": -0.97, "Pd2": -0.82, "Pd3": -0.85, "Si1": -0.02, "Si2": -0.66}, "mean_basin_volumes_Å3": {"Y": 15.2, "Mn": 13.1, "Pd": 19.2, "Si": 17.2}}, "structure": {"cell": {"a": 4.063, "c": 10.276}, "sites": [["Y", "2g", 0, 0.5, 0.2524], ["Mn", "1a", 0, 0, 0], ["Pd", "1b", 0.5, 0.5, 0], ["Pd", "1c", 0.5, 0.5, 0.5], ["Pd", "1d", 0, 0, 0.5], ["Si", "2g", 0, 0.5, 0.632], ["Si", "2g", 0, 0.5, 0.8597]], "relaxed_in": "r²SCAN", "starting_structure": "a calculated one, made by putting other elements into a structure from the Materials Project or the Crystallography Open Database and relaxing it with the learned potential PET-OMat"}, "ground_state": {"method": "r²SCAN", "program": "our DFT code", "energy_above_hull_meV_per_atom": 0, "magnetic_order": "antiferromagnetic"}, "run_times": {"this_property": ["Our DFT code, r²SCAN single point with Bader charges (40 atoms, 144 k-points, spin-polarised): 6.1 min on 16 vCPUs (AMD EPYC)."]}}